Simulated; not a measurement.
{"formula": "AlTaO4", "space_group": "Pnc2", "property": "Seebeck coefficient against doping and temperature", "of": {"carriers": "electrons"}, "method": {"name": "Boltzmann equation at a constant relaxation time, on HSE06's bands with spin–orbit coupling, as our own script fitted them to its levels and r²SCAN's", "program": "The DFT code and BoltzTraP2 26.3.1", "known_error": "In our only tests with gaps over 1 eV in r²SCAN, on three oxides and TiCoSb, whose gaps reach 2.2 eV, it fell short of all 14 measured coefficients, typically by a third."}, "notes": ["BoltzTraP2 interpolated the bands from 218 k-points that symmetry leaves distinct, and misses further points near the edges by about 1 meV.", "Each mass is that of one parabolic band with as many electrons and the same conductivity or Seebeck coefficient.", "The values without an axis are for grains of all orientations side by side.", "While one sign of carrier conducts, the coefficient depends on how the relaxation time changes with energy, and not on its length. The second set of values has scattering in proportion to the density of states, which in doped crystals missed measurements by more, nearly always falling short, and sometimes had the wrong sign.", "Doping only moves the Fermi level in the static crystal's bands, which is crude at 10²¹ per cm³. Phonon drag and polarons are left out, and whether the crystal can be so doped or so heated isn't calculated.", "The remaining notes are on the crystal's structure and ground state.", "In a wide-gap oxide of Ti, V, Nb, Ta, Mo or W, the gap in r²SCAN is typically 0 to 15% below the measured edge of absorption, by our tests."], "caution": "Some of these results are doubtful; see the notes after them.", "values": {"net_doping_per_cm3": [1e+18, 1e+19, 1e+20, 1e+21], "seebeck_coefficient_microvolt_per_K": {"300 K": [-758, -560, -363, -173], "600 K": [-825, -627, -428, -231], "900 K": [-858, -660, -462, -263]}, "seebeck_coefficient_with_scattering_by_density_of_states_microvolt_per_K": {"300 K": [-660, -463, -272, -120], "600 K": [-776, -578, -380, -191], "900 K": [-831, -633, -435, -241]}, "seebeck_coefficient_by_axis_microvolt_per_K": {"a": {"300 K": [-747, -549, -352, -160], "600 K": [-807, -608, -410, -212], "900 K": [-838, -640, -441, -242]}, "b": {"300 K": [-786, -588, -390, -197], "600 K": [-843, -644, -446, -247], "900 K": [-869, -671, -473, -274]}, "c": {"300 K": [-755, -557, -360, -172], "600 K": [-835, -636, -438, -243], "900 K": [-872, -674, -475, -278]}}, "conductivity_over_relaxation_time_1e18_per_ohm_m_s": {"300 K": [0.0064, 0.064, 0.63, 5.7], "600 K": [0.0043, 0.043, 0.43, 4.0], "900 K": [0.0032, 0.032, 0.32, 3.0]}, "conductivity_over_relaxation_time_by_axis_1e18_per_ohm_m_s": {"a": {"300 K": [0.0091, 0.091, 0.89, 7.8], "600 K": [0.0054, 0.054, 0.54, 4.9], "900 K": [0.0037, 0.037, 0.37, 3.4]}, "b": {"300 K": [0.0044, 0.044, 0.44, 4.3], "600 K": [0.0036, 0.036, 0.36, 3.5], "900 K": [0.0029, 0.029, 0.28, 2.8]}, "c": {"300 K": [0.0056, 0.056, 0.55, 4.9], "600 K": [0.0039, 0.039, 0.39, 3.6], "900 K": [0.0031, 0.031, 0.3, 2.9]}}, "fermi_level_above_the_conduction_band_bottom_eV": {"300 K": [-0.16, -0.1, -0.04, 0.03], "600 K": [-0.39, -0.27, -0.15, -0.02], "900 K": [-0.63, -0.45, -0.27, -0.09]}, "conductivity_mass_in_electron_masses": {"300 K": [4.4, 4.4, 4.5, 4.9], "600 K": [6.6, 6.6, 6.6, 7.0], "900 K": [8.8, 8.8, 8.8, 9.3]}, "seebeck_mass_in_electron_masses": {"300 K": [7.8, 7.8, 7.8, 7.5], "600 K": [6.5, 6.5, 6.5, 6.3], "900 K": [5.6, 5.6, 5.6, 5.4]}, "highest_power_factor_over_relaxation_time_1e10_W_per_m_K2_s": {"300 K": 17, "600 K": 21, "900 K": 21}, "doping_at_that_power_factor_per_cm3": {"300 K": 1e+21, "600 K": 1e+21, "900 K": 1e+21}, "seebeck_coefficient_at_that_power_factor_microvolt_per_K": {"300 K": -176, "600 K": -231, "900 K": -263}, "gap_of_these_bands_eV": 5.2}, "structure": {"cell": {"a": 4.836, "b": 4.583, "c": 5.467}, "sites": [["Al", "2a", 0, 0, 0], ["Ta", "2b", 0.5, 0, 0.3481], ["O", "4c", 0.1715, 0.2343, 0.271], ["O", "4c", 0.3202, 0.7166, 0.5442]], "relaxed_in": "r²SCAN", "starting_structure": "a calculated one from the Alexandria database"}, "ground_state": {"method": "r²SCAN", "program": "dft", "energy_above_hull_meV_per_atom": 40, "magnetic_order": "none"}, "notes_on_the_results": {"notes": ["The bands are r²SCAN's, corrected by a fit to HSE06's own levels at 58 k-points. Near the edges the fit misses a point that is left out of it by about 4 meV, on average.", "The bands have a gap of 5.20 eV, against a gap of 4.05 eV in r²SCAN with spin–orbit coupling.", "Within 0.3 eV of their bottom, the conduction bands have minima at a point near k = (0.5, 0.17, 0) (2 valleys, in one spin–orbit branch), at a point near k = (0.32, 0.08, 0.5) (2 valleys, in one spin–orbit branch, 0.02 eV higher), at a point near k = (0.31, 0, 0.5) (2 valleys, in one spin–orbit branch, 0.03 eV higher), at the zone-boundary point k = (0.5, 0, 0) (one valley, in one spin–orbit branch, 0.03 eV higher) and further off at other points. Here k is in the reciprocal axes of the conventional cell. Valleys with a barrier of under 15 meV between them count as one. Where the coupling parts the spins, a valley that is named for a point may lie beside it.", "The highest power factor is sought among the dopings of 10¹⁷ to 10²¹ per cm³ that give the coefficient the carriers' own sign, and leave the Fermi level within 0.5 eV of the gap. At 600 and 900 K it is still rising at one of those limits.", "The remaining notes are on the crystal's structure and ground state.", "The crystal lies 40 meV per atom above another structure of this formula, a measured one (COD 9004254) in space group Pbcn."]}, "run_times": {"this_property": ["r²SCAN+SOC single point with band energies, 7 runs (12 atoms, 96 k-points): from 6 s (bands at 5 k-points) to 28 s (bands at 98 k-points) on 16 vCPUs (Intel Xeon), summing to 1.7 min.", "Gaussian-process model of a hybrid's correction to the bands, 3 runs: 2 to 5 s each on 4 vCPUs (Intel Xeon), summing to 10 s.", "HSE06+SOC single point with band energies, 2 runs (12 atoms, 36 k-points, light settings): 92 s (bands at 26 k-points) and 1.8 min (bands at 20 k-points) on 16 vCPUs (Intel Xeon).", "BoltzTraP2, band interpolation and Boltzmann transport (12 atoms, 20 bands, 218 irreducible k-points): 11 s on 4 vCPUs (Intel Xeon).", "BoltzTraP2, band interpolation and search for valleys (12 atoms, 20 bands, 218 irreducible k-points): 4 s on 4 vCPUs (Intel Xeon).", "Together these used 83 vCPU-minutes."]}}